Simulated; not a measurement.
{"series": "on several surfaces: AlMe₃ monomer binds at X–H and loses Me as CH₄", "what_changes": "the surface", "about": "These values are gathered from the members' own records, and the series may have further members that aren't given here. A pair of members is compared in the methods that have both. The methods disagree on it if two put it in opposite orders, each by more than any stated margin, and it's otherwise too close to tell if one is within that margin. Signs are counted likewise. A percentage is null where the mean size is within the margin. Agreement between methods doesn't show that they're right.", "quantities": [{"quantity": "the barrier from the lowest earlier minimum on the surface to the saddle, in eV"}, {"quantity": "the largest rise on the whole way from the reactants to the products, any desorption included, in eV"}, {"quantity": "the saddle's energy from the gas, in eV"}, {"quantity": "the adsorption energy, in eV", "methods_and_checks": [{"for": ["AlN(10-10), with one NH₂ on each top Al and one H on each top N", "GaAs(110), with one OH on each top Ga and one H on each top As", "GaN(0001), with OH on three in four of the top Ga atoms and H₂O on the rest", "Ge(100)-(2×1), with one SH and one H on each dimer, and every SH on the same side of the row", "TiN(111), with a full layer of NH in the places of the next N", "TiN(111), with a full layer of O in the places of the next N, and H on one O in three", "amorphous Al₂O₃ with 7.2 OH per nm²", "amorphous InGaZnO₄ with 6.9 OH per nm²", "amorphous Ta₂O₅ with 4.7 OH per nm²", "hydroxylated anatase TiO₂(001), with 4.7 terminal OH per nm²", "hydroxylated bixbyite Y₂O₃(111), with 3.1 bridging OH per nm²", "hydroxylated hexagonal La₂O₃(0001), with 10.0 OH per nm²", "hydroxylated monoclinic HfO₂(-111), with 2.3 terminal OH and 2.3 bridging OH per nm²", "hydroxylated monoclinic HfO₂(-111), with 2.3 terminal OH, 2.3 bridging OH and 2.3 H₂O per nm²", "hydroxylated rutile SnO₂(110), with 4.7 terminal OH and 4.7 bridging OH per nm²", "hydroxylated wurtzite ZnO(10-10), with 3.0 terminal OH, 3.0 bridging OH and 3.0 H₂O per nm²", "hydroxylated α-Al₂O₃(0001), with 15.3 bridging OH per nm²", "hydroxylated β-Ga₂O₃(010), with 5.8 terminal OH and 5.8 bridging OH per nm²", "zinc-blende ZnS(110), with one H₂S for each top Zn, a third of them split into SH and H", "θ-TaN(0001), with a full layer of NH in the places of the next N"], "about": "Plane-wave PAW DFT on slabs in the DFT code, with no zero-point terms. A learned potential proposed the structures, r²SCAN+rVV10 converged them, and any other method is a single point on those. This sort of step missed our check against measurements. Against 4 measured apparent activation energies, of silanes with silica's OH and of water with Al–CH₃, with zero-point terms added, r²SCAN+rVV10 was off by 0.27 eV on average (31% of their mean size), and too low in 2. On the same structures the error was 0.26 eV (30%) in HSE06-D3(BJ), 0.28 eV (33%) in rev-vdW-DF2, 0.48 eV (56%) in RPBE. Of 5 differences over 0.3 eV between those cases, r²SCAN+rVV10 had the right sign in 3, and was off by 0.45 eV (55%) on average. One reference was measured in supercritical CO₂, and one is our slope through two measured rates. No barrier of a metal precursor, or on a nitride, was checked. As a rough test of energies, one molecule's ligand exchanges in r²SCAN+rVV10 released this share of a whole cycle's measured heat, which includes the film's condensation: 72% for Al₂O₃. RPBE has no dispersion term, so can put a state that dispersion binds, as it does a large adsorbed molecule, far too high. The methods' agreement is therefore also counted without it."}, {"for": ["Ge(100)-(2×1), with one H on each dimer atom", "Ge(111), with one H on each top Ge atom", "Si(100)-(2×1), with one H on each dimer atom", "Si₀.₅Ge₀.₅(100)-(2×1), with one H on each dimer atom"], "about": "Plane-wave PAW DFT on slabs in the DFT code, with no zero-point terms. A learned potential proposed the structures, r²SCAN+rVV10 converged them, and any other method is a single point on those. This sort of step hasn't been checked against measurements. Where 17 of our saddles' energies from the gas were set against experiments, mostly for small molecules on silicon and metals, r²SCAN+rVV10 was off by 0.38 eV on average (70% of their mean size), and too low in 16. On the same structures the error was 0.30 eV (55%) in rev-vdW-DF2, 0.28 eV (51%) in RPBE. RPBE has no dispersion term, so can put a state that dispersion binds, as it does a large adsorbed molecule, far too high. The methods' agreement is therefore also counted without it. A value “on a cluster” is a hybrid's on the slab, corrected to the named method on a cluster that is cut from it, and so isn't independent of that hybrid's."}, {"for": ["Ge(100)-(2×1), with one OH and one H on each dimer, and every OH on the same side of the row", "Si₀.₅Ge₀.₅(100), with OH on each dimer's Si and H on its Ge, on alternate sides of the row", "dried amorphous SiO₂, with strained, exposed Si and 1.4 free OH per nm²", "α-cristobalite SiO₂(101) with 4.9 single silanols per nm²", "α-quartz SiO₂(0001) with 9.7 geminal silanols per nm²", "α-quartz SiO₂(10-10) with 7.6 vicinal silanols per nm²", "β-Si₃N₄(0001) with 6.0 NH₂ and 6.0 NH per nm²"], "about": "Plane-wave PAW DFT on slabs in the DFT code, with no zero-point terms. A learned potential proposed the structures, r²SCAN+rVV10 converged them, and any other method is a single point on those. This sort of step missed our check against measurements. Against 4 measured apparent activation energies, of silanes with silica's OH and of water with Al–CH₃, with zero-point terms added, r²SCAN+rVV10 was off by 0.27 eV on average (31% of their mean size), and too low in 2. On the same structures the error was 0.26 eV (30%) in HSE06-D3(BJ), 0.28 eV (33%) in rev-vdW-DF2, 0.48 eV (56%) in RPBE. Of 5 differences over 0.3 eV between those cases, r²SCAN+rVV10 had the right sign in 3, and was off by 0.45 eV (55%) on average. One reference was measured in supercritical CO₂, and one is our slope through two measured rates. No barrier of a metal precursor, or on a nitride, was checked. As a rough test of energies, one molecule's ligand exchanges in r²SCAN+rVV10 released this share of a whole cycle's measured heat, which includes the film's condensation: 72% for Al₂O₃. RPBE has no dispersion term, so can put a state that dispersion binds, as it does a large adsorbed molecule, far too high. The methods' agreement is therefore also counted without it. A value “on a cluster” is a hybrid's on the slab, corrected to the named method on a cluster that is cut from it, and so isn't independent of that hybrid's."}], "members": [{"member": "AlN(10-10), with one NH₂ on each top Al and one H on each top N", "note": "Its own record lists a doubt.", "r²SCAN+rVV10": -1.47, "HSE06-D3(BJ)": -1.54, "rev-vdW-DF2": -1.24, "RPBE": -0.18, "ωB97M-V": -1.46}, {"member": "GaAs(110), with one OH on each top Ga and one H on each top As", "r²SCAN+rVV10": -1.58, "HSE06-D3(BJ)": -1.61, "rev-vdW-DF2": -1.39, "RPBE": -0.46, "ωB97M-V": -1.56}, {"member": "GaN(0001), with OH on three in four of the top Ga atoms and H₂O on the rest", "note": "Its own record lists a doubt. In its adsorbed state a bond of the surface's own has already changed.", "r²SCAN+rVV10": -1.38, "HSE06-D3(BJ)": -1.4, "rev-vdW-DF2": -1.14, "RPBE": -0.17, "ωB97M-V": -1.29}, {"member": "Ge(100)-(2×1), with one H on each dimer atom", "r²SCAN+rVV10": -0.58, "CCSD(T) on a cluster": -0.63, "HSE06-D3(BJ)": -0.71, "rev-vdW-DF2": -0.51, "RPBE": 0.29, "ωB97M-V": -0.63}, {"member": "Ge(100)-(2×1), with one OH and one H on each dimer, and every OH on the same side of the row", "r²SCAN+rVV10": -1.51, "CCSD(T) on a cluster": -1.51, "HSE06-D3(BJ)": -1.5, "rev-vdW-DF2": -1.33, "RPBE": -0.3, "ωB97M-V": -1.53}, {"member": "Ge(100)-(2×1), with one SH and one H on each dimer, and every SH on the same side of the row", "r²SCAN+rVV10": -0.83, "HSE06-D3(BJ)": -0.9, "rev-vdW-DF2": -0.72, "RPBE": 0.1, "ωB97M-V": -0.82}, {"member": "Ge(111), with one H on each top Ge atom", "CCSD(T) on a cluster": -0.46, "HSE06-D3(BJ)": -0.6, "rev-vdW-DF2": -0.44, "RPBE": 0.12, "ωB97M-V": -0.47}, {"member": "Si(100)-(2×1), with one H on each dimer atom", "r²SCAN+rVV10": -0.49, "CCSD(T) on a cluster": -0.54, "HSE06-D3(BJ)": -0.61, "rev-vdW-DF2": -0.47, "RPBE": 0.22, "ωB97M-V": -0.54}, {"member": "Si₀.₅Ge₀.₅(100), with OH on each dimer's Si and H on its Ge, on alternate sides of the row", "r²SCAN+rVV10": -1.41, "CCSD(T) on a cluster": -1.45, "HSE06-D3(BJ)": -1.45, "rev-vdW-DF2": -1.23, "RPBE": -0.2, "ωB97M-V": -1.43}, {"member": "Si₀.₅Ge₀.₅(100)-(2×1), with one H on each dimer atom", "r²SCAN+rVV10": -0.52, "CCSD(T) on a cluster": -0.56, "HSE06-D3(BJ)": -0.64, "rev-vdW-DF2": -0.47, "RPBE": 0.24, "ωB97M-V": -0.57}, {"member": "TiN(111), with a full layer of NH in the places of the next N", "r²SCAN+rVV10": -1.0, "rev-vdW-DF2": -0.8, "RPBE": 0.26}, {"member": "TiN(111), with a full layer of O in the places of the next N, and H on one O in three", "r²SCAN+rVV10": -1.7, "rev-vdW-DF2": -1.46, "RPBE": -0.37}, {"member": "amorphous Al₂O₃ with 7.2 OH per nm²", "note": "It lies at whichever site of one amorphous patch its own search chose, so a difference from another member can be that of their sites.", "r²SCAN+rVV10": -1.87, "HSE06-D3(BJ)": -1.87, "rev-vdW-DF2": -1.62, "RPBE": -0.73, "ωB97M-V": -1.82}, {"member": "amorphous InGaZnO₄ with 6.9 OH per nm²", "note": "It lies at whichever site of one amorphous patch its own search chose, so a difference from another member can be that of their sites.", "r²SCAN+rVV10": -1.86, "HSE06-D3(BJ)": -1.87, "rev-vdW-DF2": -1.59, "RPBE": -0.75, "ωB97M-V": -1.79}, {"member": "amorphous Ta₂O₅ with 4.7 OH per nm²", "note": "It lies at whichever site of one amorphous patch its own search chose, so a difference from another member can be that of their sites.", "r²SCAN+rVV10": -1.75, "HSE06-D3(BJ)": -1.89, "rev-vdW-DF2": -1.47, "RPBE": -0.49, "ωB97M-V": -1.74}, {"member": "dried amorphous SiO₂, with strained, exposed Si and 1.4 free OH per nm²", "note": "It lies at whichever site of one amorphous patch its own search chose, so a difference from another member can be that of their sites.", "r²SCAN+rVV10": -1.04, "CCSD(T) on a cluster": -1.06, "HSE06-D3(BJ)": -1.07, "rev-vdW-DF2": -0.86, "RPBE": -0.01, "ωB97M-V": -1.04}, {"member": "hydroxylated anatase TiO₂(001), with 4.7 terminal OH per nm²", "note": "Its own record lists a doubt.", "r²SCAN+rVV10": -1.4, "HSE06-D3(BJ)": -1.48, "rev-vdW-DF2": -1.18, "RPBE": -0.42}, {"member": "hydroxylated bixbyite Y₂O₃(111), with 3.1 bridging OH per nm²", "note": "Its own record lists a doubt.", "r²SCAN+rVV10": -2.79, "HSE06-D3(BJ)": -2.93, "rev-vdW-DF2": -2.38, "RPBE": -1.23, "ωB97M-V": -2.79}, {"member": "hydroxylated hexagonal La₂O₃(0001), with 10.0 OH per nm²", "note": "Its own record lists a doubt.", "r²SCAN+rVV10": -2.32, "HSE06-D3(BJ)": -2.47, "rev-vdW-DF2": -2.01, "RPBE": -1.08, "ωB97M-V": -2.3}, {"member": "hydroxylated monoclinic HfO₂(-111), with 2.3 terminal OH and 2.3 bridging OH per nm²", "r²SCAN+rVV10": -2.17, "HSE06-D3(BJ)": -2.23, "rev-vdW-DF2": -1.66, "RPBE": -0.23, "ωB97M-V": -2.16}, {"member": "hydroxylated monoclinic HfO₂(-111), with 2.3 terminal OH, 2.3 bridging OH and 2.3 H₂O per nm²", "note": "Its own record lists a doubt. In its adsorbed state a bond of the surface's own has already changed.", "r²SCAN+rVV10": -1.66, "HSE06-D3(BJ)": -1.69, "rev-vdW-DF2": -1.32, "RPBE": -0.23, "ωB97M-V": -1.63}, {"member": "hydroxylated rutile SnO₂(110), with 4.7 terminal OH and 4.7 bridging OH per nm²", "note": "Its own record lists a doubt. In its adsorbed state a bond of the surface's own has already changed.", "r²SCAN+rVV10": -1.35, "HSE06-D3(BJ)": -1.41, "rev-vdW-DF2": -1.07, "RPBE": 0.03}, {"member": "hydroxylated wurtzite ZnO(10-10), with 3.0 terminal OH, 3.0 bridging OH and 3.0 H₂O per nm²", "r²SCAN+rVV10": -1.61, "HSE06-D3(BJ)": -1.57, "rev-vdW-DF2": -1.28, "RPBE": -0.34, "ωB97M-V": -1.59}, {"member": "hydroxylated α-Al₂O₃(0001), with 15.3 bridging OH per nm²", "r²SCAN+rVV10": -1.72, "HSE06-D3(BJ)": -1.78, "rev-vdW-DF2": -1.49, "RPBE": -0.39, "ωB97M-V": -1.71}, {"member": "hydroxylated β-Ga₂O₃(010), with 5.8 terminal OH and 5.8 bridging OH per nm²", "r²SCAN+rVV10": -1.57, "HSE06-D3(BJ)": -1.54, "rev-vdW-DF2": -1.31, "RPBE": -0.27, "ωB97M-V": -1.53}, {"member": "zinc-blende ZnS(110), with one H₂S for each top Zn, a third of them split into SH and H", "r²SCAN+rVV10": -0.96, "HSE06-D3(BJ)": -1.07, "rev-vdW-DF2": -0.86, "RPBE": -0.1, "ωB97M-V": -1.0}, {"member": "α-cristobalite SiO₂(101) with 4.9 single silanols per nm²", "r²SCAN+rVV10": -1.11, "CCSD(T) on a cluster": -1.07, "HSE06-D3(BJ)": -1.11, "rev-vdW-DF2": -0.93, "RPBE": -0.23, "ωB97M-V": -1.06}, {"member": "α-quartz SiO₂(0001) with 9.7 geminal silanols per nm²", "r²SCAN+rVV10": -1.05, "CCSD(T) on a cluster": -1.0, "HSE06-D3(BJ)": -1.01, "rev-vdW-DF2": -0.83, "RPBE": 0.09, "ωB97M-V": -0.99}, {"member": "α-quartz SiO₂(10-10) with 7.6 vicinal silanols per nm²", "r²SCAN+rVV10": -1.15, "CCSD(T) on a cluster": -1.14, "HSE06-D3(BJ)": -1.15, "rev-vdW-DF2": -0.94, "RPBE": -0.08, "ωB97M-V": -1.12}, {"member": "β-Si₃N₄(0001) with 6.0 NH₂ and 6.0 NH per nm²", "r²SCAN+rVV10": -1.48, "CCSD(T) on a cluster": -1.5, "HSE06-D3(BJ)": -1.57, "rev-vdW-DF2": -1.3, "RPBE": -0.5, "ωB97M-V": -1.46}, {"member": "θ-TaN(0001), with a full layer of NH in the places of the next N", "note": "Its own record lists a doubt.", "r²SCAN+rVV10": -1.01, "rev-vdW-DF2": -0.63}]}, {"quantity": "the reaction energy, in eV", "methods_and_checks": [{"for": ["AlN(10-10), with one NH₂ on each top Al and one H on each top N", "GaAs(110), with one OH on each top Ga and one H on each top As", "GaN(0001), with OH on three in four of the top Ga atoms and H₂O on the rest", "Ge(100)-(2×1), with one SH and one H on each dimer, and every SH on the same side of the row", "TiN(111), with a full layer of NH in the places of the next N", "TiN(111), with a full layer of O in the places of the next N, and H on one O in three", "amorphous Al₂O₃ with 7.2 OH per nm²", "amorphous InGaZnO₄ with 6.9 OH per nm²", "amorphous Ta₂O₅ with 4.7 OH per nm²", "hydroxylated anatase TiO₂(001), with 4.7 terminal OH per nm²", "hydroxylated bixbyite Y₂O₃(111), with 3.1 bridging OH per nm²", "hydroxylated hexagonal La₂O₃(0001), with 10.0 OH per nm²", "hydroxylated monoclinic HfO₂(-111), with 2.3 terminal OH and 2.3 bridging OH per nm²", "hydroxylated monoclinic HfO₂(-111), with 2.3 terminal OH, 2.3 bridging OH and 2.3 H₂O per nm²", "hydroxylated rutile SnO₂(110), with 4.7 terminal OH and 4.7 bridging OH per nm²", "hydroxylated wurtzite ZnO(10-10), with 3.0 terminal OH, 3.0 bridging OH and 3.0 H₂O per nm²", "hydroxylated α-Al₂O₃(0001), with 15.3 bridging OH per nm²", "hydroxylated β-Ga₂O₃(010), with 5.8 terminal OH and 5.8 bridging OH per nm²", "zinc-blende ZnS(110), with one H₂S for each top Zn, a third of them split into SH and H", "θ-TaN(0001), with a full layer of NH in the places of the next N"], "about": "Plane-wave PAW DFT on slabs in the DFT code, with no zero-point terms. A learned potential proposed the structures, r²SCAN+rVV10 converged them, and any other method is a single point on those. This sort of step missed our check against measurements. Against 4 measured apparent activation energies, of silanes with silica's OH and of water with Al–CH₃, with zero-point terms added, r²SCAN+rVV10 was off by 0.27 eV on average (31% of their mean size), and too low in 2. On the same structures the error was 0.26 eV (30%) in HSE06-D3(BJ), 0.28 eV (33%) in rev-vdW-DF2, 0.48 eV (56%) in RPBE. Of 5 differences over 0.3 eV between those cases, r²SCAN+rVV10 had the right sign in 3, and was off by 0.45 eV (55%) on average. One reference was measured in supercritical CO₂, and one is our slope through two measured rates. No barrier of a metal precursor, or on a nitride, was checked. As a rough test of energies, one molecule's ligand exchanges in r²SCAN+rVV10 released this share of a whole cycle's measured heat, which includes the film's condensation: 72% for Al₂O₃. RPBE has no dispersion term, so can put a state that dispersion binds, as it does a large adsorbed molecule, far too high. The methods' agreement is therefore also counted without it."}, {"for": ["Ge(100)-(2×1), with one H on each dimer atom", "Ge(111), with one H on each top Ge atom", "Si(100)-(2×1), with one H on each dimer atom", "Si₀.₅Ge₀.₅(100)-(2×1), with one H on each dimer atom"], "about": "Plane-wave PAW DFT on slabs in the DFT code, with no zero-point terms. A learned potential proposed the structures, r²SCAN+rVV10 converged them, and any other method is a single point on those. This sort of step hasn't been checked against measurements. Where 17 of our saddles' energies from the gas were set against experiments, mostly for small molecules on silicon and metals, r²SCAN+rVV10 was off by 0.38 eV on average (70% of their mean size), and too low in 16. On the same structures the error was 0.30 eV (55%) in rev-vdW-DF2, 0.28 eV (51%) in RPBE. RPBE has no dispersion term, so can put a state that dispersion binds, as it does a large adsorbed molecule, far too high. The methods' agreement is therefore also counted without it. A value “on a cluster” is a hybrid's on the slab, corrected to the named method on a cluster that is cut from it, and so isn't independent of that hybrid's."}, {"for": ["Ge(100)-(2×1), with one OH and one H on each dimer, and every OH on the same side of the row", "Si₀.₅Ge₀.₅(100), with OH on each dimer's Si and H on its Ge, on alternate sides of the row", "dried amorphous SiO₂, with strained, exposed Si and 1.4 free OH per nm²", "α-cristobalite SiO₂(101) with 4.9 single silanols per nm²", "α-quartz SiO₂(0001) with 9.7 geminal silanols per nm²", "α-quartz SiO₂(10-10) with 7.6 vicinal silanols per nm²", "β-Si₃N₄(0001) with 6.0 NH₂ and 6.0 NH per nm²"], "about": "Plane-wave PAW DFT on slabs in the DFT code, with no zero-point terms. A learned potential proposed the structures, r²SCAN+rVV10 converged them, and any other method is a single point on those. This sort of step missed our check against measurements. Against 4 measured apparent activation energies, of silanes with silica's OH and of water with Al–CH₃, with zero-point terms added, r²SCAN+rVV10 was off by 0.27 eV on average (31% of their mean size), and too low in 2. On the same structures the error was 0.26 eV (30%) in HSE06-D3(BJ), 0.28 eV (33%) in rev-vdW-DF2, 0.48 eV (56%) in RPBE. Of 5 differences over 0.3 eV between those cases, r²SCAN+rVV10 had the right sign in 3, and was off by 0.45 eV (55%) on average. One reference was measured in supercritical CO₂, and one is our slope through two measured rates. No barrier of a metal precursor, or on a nitride, was checked. As a rough test of energies, one molecule's ligand exchanges in r²SCAN+rVV10 released this share of a whole cycle's measured heat, which includes the film's condensation: 72% for Al₂O₃. RPBE has no dispersion term, so can put a state that dispersion binds, as it does a large adsorbed molecule, far too high. The methods' agreement is therefore also counted without it. A value “on a cluster” is a hybrid's on the slab, corrected to the named method on a cluster that is cut from it, and so isn't independent of that hybrid's."}], "members": [{"member": "AlN(10-10), with one NH₂ on each top Al and one H on each top N", "note": "Its own record lists a doubt.", "r²SCAN+rVV10": -2.6, "HSE06-D3(BJ)": -2.7, "rev-vdW-DF2": -2.35, "RPBE": -1.39, "ωB97M-V": -2.61}, {"member": "GaAs(110), with one OH on each top Ga and one H on each top As", "r²SCAN+rVV10": -2.71, "HSE06-D3(BJ)": -2.66, "rev-vdW-DF2": -2.51, "RPBE": -1.86, "ωB97M-V": -2.67}, {"member": "GaN(0001), with OH on three in four of the top Ga atoms and H₂O on the rest", "note": "Its own record lists a doubt.", "r²SCAN+rVV10": -3.0, "HSE06-D3(BJ)": -2.97, "rev-vdW-DF2": -2.74, "RPBE": -2.05, "ωB97M-V": -2.97}, {"member": "Ge(100)-(2×1), with one H on each dimer atom", "r²SCAN+rVV10": -0.94, "CCSD(T) on a cluster": -0.97, "HSE06-D3(BJ)": -1.09, "rev-vdW-DF2": -0.97, "RPBE": -0.67, "ωB97M-V": -0.88}, {"member": "Ge(100)-(2×1), with one OH and one H on each dimer, and every OH on the same side of the row", "r²SCAN+rVV10": -2.6, "HSE06-D3(BJ)": -2.54, "rev-vdW-DF2": -2.42, "RPBE": -1.81, "ωB97M-V": -2.54}, {"member": "Ge(100)-(2×1), with one SH and one H on each dimer, and every SH on the same side of the row", "r²SCAN+rVV10": -2.15, "HSE06-D3(BJ)": -2.2, "rev-vdW-DF2": -2.03, "RPBE": -1.62, "ωB97M-V": -2.07}, {"member": "Ge(111), with one H on each top Ge atom", "r²SCAN+rVV10": -0.91, "CCSD(T) on a cluster": -0.95, "HSE06-D3(BJ)": -1.07, "rev-vdW-DF2": -0.94, "RPBE": -0.62, "ωB97M-V": -0.87}, {"member": "Si(100)-(2×1), with one H on each dimer atom", "r²SCAN+rVV10": -0.7, "CCSD(T) on a cluster": -0.73, "HSE06-D3(BJ)": -0.87, "rev-vdW-DF2": -0.73, "RPBE": -0.44, "ωB97M-V": -0.64}, {"member": "Si₀.₅Ge₀.₅(100), with OH on each dimer's Si and H on its Ge, on alternate sides of the row", "r²SCAN+rVV10": -2.17, "CCSD(T) on a cluster": -2.21, "HSE06-D3(BJ)": -2.16, "rev-vdW-DF2": -2.07, "RPBE": -1.48, "ωB97M-V": -2.15}, {"member": "Si₀.₅Ge₀.₅(100)-(2×1), with one H on each dimer atom", "r²SCAN+rVV10": -0.7, "CCSD(T) on a cluster": -0.73, "HSE06-D3(BJ)": -0.87, "rev-vdW-DF2": -0.73, "RPBE": -0.44, "ωB97M-V": -0.63}, {"member": "TiN(111), with a full layer of NH in the places of the next N", "r²SCAN+rVV10": -1.94, "rev-vdW-DF2": -1.78, "RPBE": -1.09}, {"member": "TiN(111), with a full layer of O in the places of the next N, and H on one O in three", "r²SCAN+rVV10": -2.47, "rev-vdW-DF2": -2.3, "RPBE": -1.62}, {"member": "amorphous Al₂O₃ with 7.2 OH per nm²", "note": "It lies at whichever site of one amorphous patch its own search chose, so a difference from another member can be that of their sites.", "r²SCAN+rVV10": -3.37, "HSE06-D3(BJ)": -3.34, "rev-vdW-DF2": -3.1, "RPBE": -2.28, "ωB97M-V": -3.35}, {"member": "amorphous InGaZnO₄ with 6.9 OH per nm²", "note": "It lies at whichever site of one amorphous patch its own search chose, so a difference from another member can be that of their sites.", "r²SCAN+rVV10": -3.15, "HSE06-D3(BJ)": -3.23, "rev-vdW-DF2": -2.97, "RPBE": -2.6, "ωB97M-V": -3.13}, {"member": "amorphous Ta₂O₅ with 4.7 OH per nm²", "note": "It lies at whichever site of one amorphous patch its own search chose, so a difference from another member can be that of their sites.", "r²SCAN+rVV10": -3.28, "HSE06-D3(BJ)": -3.31, "rev-vdW-DF2": -3.07, "RPBE": -2.56, "ωB97M-V": -3.28}, {"member": "dried amorphous SiO₂, with strained, exposed Si and 1.4 free OH per nm²", "note": "It lies at whichever site of one amorphous patch its own search chose, so a difference from another member can be that of their sites.", "r²SCAN+rVV10": -2.33, "CCSD(T) on a cluster": -2.36, "HSE06-D3(BJ)": -2.31, "rev-vdW-DF2": -2.16, "RPBE": -1.35, "ωB97M-V": -2.33}, {"member": "hydroxylated anatase TiO₂(001), with 4.7 terminal OH per nm²", "note": "Its own record lists a doubt.", "r²SCAN+rVV10": -3.01, "HSE06-D3(BJ)": -2.97, "rev-vdW-DF2": -2.76, "RPBE": -2.12}, {"member": "hydroxylated bixbyite Y₂O₃(111), with 3.1 bridging OH per nm²", "note": "Its own record lists a doubt.", "r²SCAN+rVV10": -2.76, "HSE06-D3(BJ)": -2.9, "rev-vdW-DF2": -2.54, "RPBE": -2.0, "ωB97M-V": -2.65}, {"member": "hydroxylated hexagonal La₂O₃(0001), with 10.0 OH per nm²", "note": "Its own record lists a doubt.", "r²SCAN+rVV10": -3.29, "HSE06-D3(BJ)": -3.34, "rev-vdW-DF2": -3.03, "RPBE": -2.43, "ωB97M-V": -3.23}, {"member": "hydroxylated monoclinic HfO₂(-111), with 2.3 terminal OH and 2.3 bridging OH per nm²", "r²SCAN+rVV10": -3.37, "HSE06-D3(BJ)": -3.39, "rev-vdW-DF2": -3.06, "RPBE": -2.39, "ωB97M-V": -3.35}, {"member": "hydroxylated monoclinic HfO₂(-111), with 2.3 terminal OH, 2.3 bridging OH and 2.3 H₂O per nm²", "note": "Its own record lists a doubt.", "r²SCAN+rVV10": -3.28, "HSE06-D3(BJ)": -3.26, "rev-vdW-DF2": -2.96, "RPBE": -2.36, "ωB97M-V": -3.28}, {"member": "hydroxylated rutile SnO₂(110), with 4.7 terminal OH and 4.7 bridging OH per nm²", "note": "Its own record lists a doubt.", "r²SCAN+rVV10": -3.0, "HSE06-D3(BJ)": -2.98, "rev-vdW-DF2": -2.7, "RPBE": -2.03}, {"member": "hydroxylated wurtzite ZnO(10-10), with 3.0 terminal OH, 3.0 bridging OH and 3.0 H₂O per nm²", "r²SCAN+rVV10": -3.12, "HSE06-D3(BJ)": -3.08, "rev-vdW-DF2": -2.85, "RPBE": -2.36, "ωB97M-V": -3.1}, {"member": "hydroxylated α-Al₂O₃(0001), with 15.3 bridging OH per nm²", "r²SCAN+rVV10": -2.67, "HSE06-D3(BJ)": -2.74, "rev-vdW-DF2": -2.47, "RPBE": -1.72, "ωB97M-V": -2.63}, {"member": "hydroxylated β-Ga₂O₃(010), with 5.8 terminal OH and 5.8 bridging OH per nm²", "r²SCAN+rVV10": -3.17, "HSE06-D3(BJ)": -3.11, "rev-vdW-DF2": -2.86, "RPBE": -2.14, "ωB97M-V": -3.14}, {"member": "zinc-blende ZnS(110), with one H₂S for each top Zn, a third of them split into SH and H", "r²SCAN+rVV10": -2.51, "HSE06-D3(BJ)": -2.6, "rev-vdW-DF2": -2.33, "RPBE": -1.91, "ωB97M-V": -2.57}, {"member": "α-cristobalite SiO₂(101) with 4.9 single silanols per nm²", "r²SCAN+rVV10": -2.74, "HSE06-D3(BJ)": -2.65, "rev-vdW-DF2": -2.52, "RPBE": -1.93, "ωB97M-V": -2.68}, {"member": "α-quartz SiO₂(0001) with 9.7 geminal silanols per nm²", "r²SCAN+rVV10": -2.87, "HSE06-D3(BJ)": -2.78, "rev-vdW-DF2": -2.64, "RPBE": -1.98, "ωB97M-V": -2.83}, {"member": "α-quartz SiO₂(10-10) with 7.6 vicinal silanols per nm²", "r²SCAN+rVV10": -2.81, "CCSD(T) on a cluster": -2.84, "HSE06-D3(BJ)": -2.73, "rev-vdW-DF2": -2.61, "RPBE": -1.96, "ωB97M-V": -2.77}, {"member": "β-Si₃N₄(0001) with 6.0 NH₂ and 6.0 NH per nm²", "note": "In RPBE another of its products lies lower.", "r²SCAN+rVV10": -1.78, "HSE06-D3(BJ)": -1.84, "rev-vdW-DF2": -1.57, "RPBE": -0.66, "ωB97M-V": -1.8}, {"member": "θ-TaN(0001), with a full layer of NH in the places of the next N", "note": "Its own record lists a doubt.", "r²SCAN+rVV10": -1.93, "rev-vdW-DF2": -1.55, "RPBE": -0.86}], "agreement": {"margin": 0.03, "all methods but RPBE and CCSD(T) on a cluster": {"on_each_member's_sign": {"agree": 31, "disagree": 0}, "on_each_pair's_order": {"agree": 427, "disagree": 11, "too_close_to_tell": 27}}, "all methods": {"on_each_member's_sign": {"agree": 31, "disagree": 0}, "on_each_pair's_order": {"agree": 404, "disagree": 32, "too_close_to_tell": 29}}, "rev-vdW-DF2 against r²SCAN+rVV10": {"on_each_member's_sign": {"agree": 31, "disagree": 0}, "on_each_pair's_order": {"agree": 439, "disagree": 0, "too_close_to_tell": 26}, "mean_difference": 0.194, "mean_absolute_difference_as_percent_of_the_mean_size": 8.1, "mean_absolute_difference_in_changes_between_members_as_percent_of_their_mean_size": 13.4}, "HSE06-D3(BJ) against r²SCAN+rVV10": {"on_each_member's_sign": {"agree": 28, "disagree": 0}, "on_each_pair's_order": {"agree": 350, "disagree": 7, "too_close_to_tell": 21}, "mean_difference": -0.025, "mean_absolute_difference_as_percent_of_the_mean_size": 2.8, "mean_absolute_difference_in_changes_between_members_as_percent_of_their_mean_size": 11.1}, "ωB97M-V against r²SCAN+rVV10": {"on_each_member's_sign": {"agree": 26, "disagree": 0}, "on_each_pair's_order": {"agree": 309, "disagree": 0, "too_close_to_tell": 16}, "mean_difference": 0.0319, "mean_absolute_difference_as_percent_of_the_mean_size": 1.6, "mean_absolute_difference_in_changes_between_members_as_percent_of_their_mean_size": 4.3}, "RPBE against r²SCAN+rVV10": {"on_each_member's_sign": {"agree": 31, "disagree": 0}, "on_each_pair's_order": {"agree": 415, "disagree": 23, "too_close_to_tell": 27}, "mean_difference": 0.794, "mean_absolute_difference_as_percent_of_the_mean_size": 31.8, "mean_absolute_difference_in_changes_between_members_as_percent_of_their_mean_size": 33.2}, "CCSD(T) on a cluster against r²SCAN+rVV10": {"on_each_member's_sign": {"agree": 7, "disagree": 0}, "on_each_pair's_order": {"agree": 19, "disagree": 0, "too_close_to_tell": 2}, "mean_difference": -0.0329, "mean_absolute_difference_as_percent_of_the_mean_size": 2.2, "mean_absolute_difference_in_changes_between_members_as_percent_of_their_mean_size": 0.5}}}]}